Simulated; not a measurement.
{"formula": "BaCuP", "space_group": "P-6m2", "property": "electric field gradients and quadrupole couplings", "method": {"name": "r²SCAN", "program": "dft", "known_error": "In our tests on 74 crystals, 83 quadrupole couplings of various elements lay typically 10% from the measured ones, and within 25% four times in five, though small ones can be far off."}, "notes": ["The gradients are for atoms at rest. Vzz is the tensor's principal value of largest size. A coupling is the size of eQVzz/h, for the isotope's tabulated quadrupole moment Q (Stone, IAEA, INDC(NDS)-0833, 2021). A site's number counts its element's sites in the structure's order."], "caution": "The crystal's structure or ground state is in some doubt; see the notes after the results.", "structure": {"cell": {"a": 4.18, "c": 23.068}, "sites": [["Ba", "1a", 0, 0, 0], ["Ba", "2g", 0, 0, 0.1999], ["Ba", "2g", 0, 0, 0.3998], ["Cu", "1d", "1/3", "2/3", 0.5], ["Cu", "2h", "1/3", "2/3", 0.2997], ["Cu", "2i", "2/3", "1/3", 0.1001], ["P", "1f", "2/3", "1/3", 0.5], ["P", "2h", "1/3", "2/3", 0.1], ["P", "2i", "2/3", "1/3", 0.2999]], "relaxed_in": "r²SCAN", "starting_structure": "a calculated one from the Open Quantum Materials Database"}, "values": {"sites": {"Ba1": {"Vzz_1e21_V_per_m2": -12.5, "asymmetry": 0.0, "isotope": "137Ba", "quadrupole_coupling_size_MHz": 71.6, "highest_NQR_line_MHz": 35.8}, "Ba2": {"Vzz_1e21_V_per_m2": -10.4, "asymmetry": 0.0, "isotope": "137Ba", "quadrupole_coupling_size_MHz": 59.3, "highest_NQR_line_MHz": 29.6}, "Ba3": {"Vzz_1e21_V_per_m2": -12.6, "asymmetry": 0.0, "isotope": "137Ba", "quadrupole_coupling_size_MHz": 71.8, "highest_NQR_line_MHz": 35.9}, "Cu1": {"Vzz_1e21_V_per_m2": 13.2, "asymmetry": 0.0, "Vzz_axis": "along c", "isotope": "63Cu", "quadrupole_coupling_size_MHz": 70.3, "highest_NQR_line_MHz": 35.2}, "Cu2": {"Vzz_1e21_V_per_m2": 13.1, "asymmetry": 0.0, "Vzz_axis": "along c", "isotope": "63Cu", "quadrupole_coupling_size_MHz": 69.6, "highest_NQR_line_MHz": 34.8}, "Cu3": {"Vzz_1e21_V_per_m2": 13.1, "asymmetry": 0.0, "Vzz_axis": "along c", "isotope": "63Cu", "quadrupole_coupling_size_MHz": 69.5, "highest_NQR_line_MHz": 34.7}, "P1": {"Vzz_1e21_V_per_m2": -2.37, "asymmetry": 0.0}, "P2": {"Vzz_1e21_V_per_m2": -2.57, "asymmetry": 0.0}, "P3": {"Vzz_1e21_V_per_m2": -2.57, "asymmetry": 0.0}}}, "ground_state": {"method": "r²SCAN", "program": "dft", "energy_above_hull_meV_per_atom": 0, "magnetic_order": "none"}, "notes_on_the_results": {"notes": ["By Löwdin's projections, Cu1's d orbitals hold 9.75 electrons, and dxy + dx²−y² − (dxz + dyz)/2 − dz² is 0.00, with z along the axis of Vzz; Cu2's d orbitals hold 9.74 electrons, and dxy + dx²−y² − (dxz + dyz)/2 − dz² is 0.00, with z along the axis of Vzz; Cu3's d orbitals hold 9.74 electrons, and dxy + dx²−y² − (dxz + dyz)/2 − dz² is 0.00, with z along the axis of Vzz. These counts move charge from anions to cations, so they compare only between sites with like neighbours, and to about 0.03 electron. A positive imbalance makes Vzz more positive, but uneven p orbitals, which aren't counted, often outweigh it.", "At Ba1, Ba2, Ba3, P1, P2 and P3, a coarser mesh of k-points may change the gradient by up to a quarter, or by 0.04 × 10²¹ V/m² where it is small.", "The remaining notes are on the crystal's structure and ground state.", "The ground state's bands, in r²SCAN, touch or overlap only slightly, and that functional can close a real gap."]}, "run_times": {"this_property": ["r²SCAN single point with electric field gradients, 2 runs (15 atoms): 18 s (675 k-points) and 27 s (432 k-points) on 16 vCPUs.", "r²SCAN single point (15 atoms, 432 k-points): 40 s on 16 vCPUs (Intel Xeon).", "Together these used 23 vCPU-minutes."]}}